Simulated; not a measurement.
{"formula": "Tl2ZnMnBr6", "space_group": "I4", "property": "refractive index and optical absorption", "method": {"name": "r²SCAN+U+rVV10 by independent particles, moved to HSE06's gap, without excitons, local fields, phonons or spin–orbit coupling", "program": "dft", "known_error": "We have no test on magnets, and in our tests on 54 other crystals with direct gaps over 1.2 eV, it missed the refractive index measured below the gap by 3% on average."}, "notes": ["In a magnet one shift for all transitions is crude, and those within an ion's own shell, which colour many such crystals, are missing. If p, d or f levels of Tl form a band edge, spin–orbit coupling mixes them, which can brighten a weak or forbidden transition, though not one that parity forbids.", "The onsets share the error of HSE06's gap. In our tests on 44 magnetic insulators of 3d metals, HSE06 missed the measured gap, mostly an edge of absorption, by 0.7 eV on average, and was usually too wide.", "The remaining notes are on the crystal's structure and ground state.", "In our tests on five chlorides and bromides, the gap in r²SCAN with a U was up to 1.5 eV too narrow.", "r²SCAN+U+rVV10 can choose the wrong magnetic order, or give one to a crystal that really has none."], "caution": "Some of these results are doubtful; see the notes after them.", "structure": {"cell": {"a": 7.064, "c": 11.381}, "sites": [["Tl", "4b", 0, 0.5, 0], ["Zn", "2a", 0, 0, 0.2153], ["Mn", "2a", 0, 0, 0.7279], ["Br", "2a", 0, 0, 0.504], ["Br", "2a", 0, 0, 0.9981], ["Br", "8c", 0.1843, 0.6954, 0.2556]], "relaxed_in": "r²SCAN+U+rVV10 (U = 1.7 eV on Mn)", "starting_structure": "a calculated one from the Alexandria database"}, "values": {"refractive_index_at_long_wavelengths": 2.13, "electronic_permittivity": 4.52, "refractive_index_at_589_nm": 2.21, "refractive_index_at_589_nm_by_polarisation": {"across c": 2.22, "along c": 2.18}, "birefringence_at_long_wavelengths": 0.03, "birefringence_at_589_nm": 0.04, "abbe_number": 19, "onset_of_direct_absorption_at_1_per_μm_eV": 3.84, "onset_above_band_gap_eV": 0.51, "onset_of_direct_absorption_at_10_per_μm_eV": 4.19, "direct_absorption_at_589_nm_per_μm": 0, "efficiency_of_an_ideal_solar_cell_0.5_μm_thick_by_direct_absorption_percent": 0.3}, "ground_state": {"method": "r²SCAN+U+rVV10", "program": "dft", "energy_above_hull_meV_per_atom": 58, "magnetic_order": "antiferromagnetic"}, "notes_on_the_results": {"notes": ["Every transition is moved up by 0.64 eV, which makes the least direct gap 3.37 eV, as in HSE06. The band gap in HSE06 is 3.34 eV, and without phonons nothing is absorbed between the two.", "The transition across r²SCAN+U+rVV10's least direct gap is forbidden or nearly so: its Kane energy 2|p|²/m is under 0.01 eV. The first transition at that point whose mean Kane energy is 1 eV or more lies 0.47 eV higher.", "Direct absorption that is under 1 per μm, but can still matter in a thick piece, begins at the least direct gap of 3.37 eV.", "The polarisations' onsets lie close together: their spread, from where one reaches 1 per μm to where all do, is 0.04 eV.", "Up to 10 eV, the mean ε₂, smoothed by 0.1 eV, has a peak of 7.6 at 6.7 eV.", "The order of its spins splits polarisations that the given structure makes alike, so the spread of the onsets is unsure, and the birefringence may owe something to that order.", "The remaining notes are on the crystal's structure and ground state.", "The crystal's relaxation moved far from the starting structure.", "The crystal's relaxation began in space group P1 with 10 atoms in the primitive cell, and ended within 0.03 Å of the higher symmetry of space group I4."]}, "run_times": {"this_property": ["HSE06 single point with band energies (20 atoms, 18 k-points, bands at 7 k-points, spin-polarised): 95 s on 32 vCPUs (Intel Xeon).", "r²SCAN+U+rVV10 single point with independent-particle optics (20 atoms, 90 k-points, 206 bands, k·p interpolation between the k-points, spin-polarised): 4.4 min on 16 vCPUs (Intel Xeon).", "r²SCAN+U+rVV10 single point with independent-particle optics (20 atoms, 90 k-points, 1 k-point for the optics, 53 empty bands, spin-polarised): 3.1 min on 16 vCPUs (Intel Xeon).", "Together these used 2.8 vCPU-hours."]}}